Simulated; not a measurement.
{"formula": "MgZn7Se8", "space_group": "F-43m", "property": "a dopant's or impurity's charge states, levels and formation energy", "of": {"defect": "Sr on Mg's site"}, "series": ["Guests on Mg's site in MgZn7Se8 (F-43m)", "Sr on Mg's site in different crystals"], "results": {"r²SCAN": {"method": {"name": "r²SCAN supercell at one k-point, searched from several starting structures in PBEsol, corrected for its size, and set against HSE06's band edges, with the energies of the states that are stable or nearly so from a larger supercell of 128 atoms", "program": "VASP 6.6.1 for the supercells and the alignment of the band edges, and our DFT code for the host's permittivities, gap in HSE06 and competing phases, with our own scripts for the search, the relaxations and the size correction", "known_error": "As it's run here, against 16 measured levels of s and p elements on a site (12 in Si or Ge), this method was 0.09 eV off on average, or 7% of the gap (34% at worst), where guessing mid-gap is 31% off. That passed our mark. It gave no value for 2 more. The tests of the method as it's run here weren't blind: the calculation, and our rules for which values count, were refined after results on those cases had been seen, though nothing was fitted to them. Formation energies were checked only for 8 interstitial 3d metals in Si, and were 0.43 eV (16%) from measured ones on average, and mostly too low.", "formation_energies": "They are VASP's, all shifted by under 0.01 eV, which is our DFT code's difference from it on single points at a charge of 0, each with its own elements. That is because VASP's PAW files here are lighter."}, "values": {"host_band_gap_in_HSE06_eV": 2.5, "stable_charges": [0], "transition_levels": [], "formation_energy_with_fermi_level_at_valence_band_top_eV": {"+2": 2.06, "0": 1.87}, "formation_energy_with_fermi_level_in_mid_gap_eV": 1.87, "growth_for_these_energies": {"favours_the_defect": "most", "chemical_potentials_from_elements_at_0_K_eV": {"Sr": -4.68, "Mg": -2.91}, "in_equilibrium_with": ["the phases into which the crystal would decompose, in its place", "solid MgSe from the Materials Project", "solid SrSe from the Materials Project"]}}, "bader_charges": {"method": "Bader's partition of r²SCAN's density in our DFT code, on VASP's structures and spins, in units of e. They are usually much smaller than formal charges.", "by_the_cell's_charge": {"0": {"guest": 1.48, "atom_that_it_replaces": 1.64, "nearest_neighbours": [{"element": "Se", "count": 4, "mean_charge": -0.99, "in_the_perfect_crystal": -1.04}]}}}, "second_code": {"method": "Our DFT code repeated the stable states in r²SCAN as single points on VASP's structures and spins, with its own PAW files and its own energies of the elements. It then searched each for a lower electronic state, with the spin free and the atoms held. The structures, the band edges, any change in a larger supercell and any hydrogen-like estimate are taken from the first calculation, so those aren't checked.", "formation_energy_from_the_elements_in_mid_gap": {"VASP_eV": 0.1, "dft_eV": 0.1, "difference_as_percent": 1.0}, "search_by_charge": {"0": "It found no state more than 0.05 eV lower."}}}, "HSE06": {"method": {"name": "HSE06 supercell at one k-point, with the atoms relaxed from where r²SCAN left them after a search in PBEsol, and corrected for its size, with r²SCAN's changes of energy in a larger supercell of 128 atoms", "program": "Our DFT code, after the semilocal runs in VASP 6.6.1, with our own scripts for the search, the relaxations and the size correction", "known_error": "As it's run here, against 18 measured levels of s and p elements on a site (13 in Si or Ge), this method was 0.08 eV off on average, or 9% of the gap (36% at worst), and mostly too high, where guessing mid-gap is 32% off. That passed our mark. The tests of the method as it's run here weren't blind: the calculation, and our rules for which values count, were refined after results on those cases had been seen, though nothing was fitted to them."}, "values": {"host_band_gap_eV": 2.5, "stable_charges": [0], "transition_levels": []}}, "DD-RSH-CAM": {"method": {"name": "DD-RSH-CAM supercell at one k-point, with the atoms relaxed from where r²SCAN left them after a search in PBEsol, and corrected for its size, with r²SCAN's changes of energy in a larger supercell of 128 atoms", "program": "Our DFT code, after the semilocal runs in VASP 6.6.1, with our own scripts for the search, the relaxations and the size correction", "known_error": "As it's run here, against 16 measured levels of s and p elements on a site (13 in Si or Ge), this method was 0.10 eV off on average, or 10% of the gap (42% at worst), and mostly too high, where guessing mid-gap is 31% off. That passed our mark. It gave no value for 2 more. The tests of the method as it's run here weren't blind: the calculation, and our rules for which values count, were refined after results on those cases had been seen, though nothing was fitted to them."}, "values": {"host_band_gap_eV": 3.2, "stable_charges": [2, 0], "further_charges_may_be_stable": true, "transition_levels": [{"charges": "+2/0", "above_valence_band_eV": 0.23, "below_conduction_band_eV": 2.97}]}}}, "agreement": "The functionals r²SCAN, HSE06 and DD-RSH-CAM disagree on whether this defect can turn positive (a donor level): in r²SCAN and HSE06 it is stable at a charge of 0; in DD-RSH-CAM at +2 and 0. A level counts here however deep it is, and needn't dope the crystal. Further charges may be stable in DD-RSH-CAM. No level has a value in two of them. These results aren't independent: the hybrids start from r²SCAN's structures and spins, or from each other's, and try no other charge, and r²SCAN takes HSE06's band edges.", "formation_energy_from_the_elements_in_mid_gap": {"about": "The guest comes from its element at 0 K, and any atom that it replaces returns to its own, so no compound limits their chemical potentials. The Fermi level is in the middle of HSE06's gap, and each method has its own lowest charge there. The elements have r²SCAN's structures and magnetic orders in each method, but for weak moments and moves worth under 0.05 eV, and any change that r²SCAN found in a larger supercell is added in each. Unless it's noted otherwise, the r²SCAN and rev-vdW-DF2 values are VASP's, shifted by our DFT code's difference from it on single points in r²SCAN. The HSE06 value comes from the same code and supercells as its levels, with no dispersion forces. The rev-vdW-DF2 value comes from single points in VASP on r²SCAN's structures and spins, at each charge within 0.5 eV of the lowest in r²SCAN. HSE06's and rev-vdW-DF2's formation energies haven't been checked against measurements.", "r²SCAN": {"program": "VASP, shifted towards our DFT code", "charge": 0, "energy_eV": 0.1}, "HSE06": {"program": "our DFT code", "charge": 0, "energy_eV": 0.16, "by_charge_with_fermi_level_at_valence_band_top_eV": {"0": 0.16}}, "rev-vdW-DF2": {"program": "VASP, shifted towards our DFT code", "charge": 0, "energy_eV": 0.24}, "agreement": {"on_the_sign": "too near zero to tell", "spread_eV": 0.14, "spread_as_percent_of_the_mean_size": 84}}, "explaining_quantities": {"about": "These are for the first supercell, and the charges that came out stable, except those whose energy is only an estimate. Each functional relaxes from the last one's structure, and stops once it's predicted to gain under 8 meV more (16 in r²SCAN, after its first step), so distances may be a few hundredths of an Å off its own minimum, or still the last one's. One k-point can split bonds that should be equal, by as much as 6% for a soft centre in a narrow gap, and so a splitting of that size doesn't show a real distortion. A guest's move off its site may be false too. Orbitals are Kohn–Sham ones at the supercell's one k-point, which misses the band edges, and count from that functional's own valence-band top with no correction for the cell's charge, so they aren't transition levels. The nearest atoms needn't all be bonded.", "host_band_edges_on_r²SCAN's_structure_with_the_mean_potentials_aligned": {"r²SCAN": {"valence_band_top_eV": 0.0, "conduction_band_bottom_eV": 1.95}, "HSE06": {"valence_band_top_eV": -0.34, "conduction_band_bottom_eV": 2.16}}, "host_static_permittivity_in_r²SCAN_principal_values": [9.2, 9.2, 9.2], "r²SCAN": {"moments_and_shares": "within VASP's atomic spheres", "nearest_atoms_of_the_replaced_atom_Å": {"Se": [2.52, 2.52, 2.52, 2.52]}, "by_charge": {"0": {"nearest_atoms_Å": {"Se": [2.85, 2.86, 2.86, 2.87]}, "guest_off_its_site_Å": 0.04, "largest_move_of_a_host_atom_Å": 0.35, "the_cell's_moment_μB": 0, "highest_filled_orbital": {"eV": -0.1, "percent_on_the_guest": 2}, "lowest_empty_orbital": {"eV": 2.73, "percent_on_the_guest": 0}}}}, "HSE06": {"moments_and_shares": "Hirshfeld's and Voronoi's, in our DFT code", "nearest_atoms_of_the_replaced_atom_Å": {"Se": [2.52, 2.52, 2.52, 2.52]}, "by_charge": {"0": {"nearest_atoms_Å": {"Se": [2.83, 2.83, 2.84, 2.85]}, "guest_off_its_site_Å": 0.04, "largest_move_of_a_host_atom_Å": 0.33, "the_cell's_moment_μB": 0, "highest_filled_orbital": {"eV": -0.13, "percent_on_the_guest": 2}, "lowest_empty_orbital": {"eV": 3.3, "percent_on_the_guest": 1}}}}, "DD-RSH-CAM": {"moments_and_shares": "Hirshfeld's and Voronoi's, in our DFT code", "nearest_atoms_of_the_replaced_atom_Å": {"Se": [2.51, 2.51, 2.51, 2.51]}, "by_charge": {"+2": {"nearest_atoms_Å": {"Se": [2.86, 2.86, 2.88, 3.18, 3.19, 3.39, 3.5], "Zn": [3.2, 3.2, 3.24]}, "guest_off_its_site_Å": 1.78, "largest_move_of_a_host_atom_Å": 1.04, "the_cell's_moment_μB": 0, "highest_filled_orbital": {"eV": -0.16, "percent_on_the_guest": 1}, "lowest_empty_orbital": {"eV": 3.18, "percent_on_the_guest": 2}}, "0": {"nearest_atoms_Å": {"Se": [2.83, 2.83, 2.83, 2.84]}, "guest_off_its_site_Å": 0.04, "largest_move_of_a_host_atom_Å": 0.33, "the_cell's_moment_μB": 0, "highest_filled_orbital": {"eV": -0.13, "percent_on_the_guest": 2}, "lowest_empty_orbital": {"eV": 4.0, "percent_on_the_guest": 1}}}}}, "structure": {"host": {"relaxed_in": "r²SCAN", "relaxed_by": "our DFT code", "cell": {"a": 11.404}, "sites": [["Mg", "4a", 0, 0, 0], ["Zn", "4b", 0.5, 0.5, 0.5], ["Zn", "24g", 0.0001, 0.25, 0.25], ["Se", "16e", 0.128, 0.128, 0.128], ["Se", "16e", 0.6251, 0.6251, 0.6251]], "starting_structure": "an ordered model of a disordered alloy, made by putting other elements into a structure from the Materials Project or the Crystallography Open Database and relaxing it with the learned potential PET-OMat"}, "defect_in_r²SCAN": {"supercell_vectors_Å": [[0.0, 11.404, 0.0], [-11.404, 0.0, 0.0], [0.0, 0.0, 11.404]], "the_16_nearest_atoms_from_the_guest_by_charge_Å": {"0": [["Se", 1.63, -1.69, -1.63], ["Se", 1.63, 1.63, 1.69], ["Se", -1.69, 1.63, -1.63], ["Se", -1.65, -1.66, 1.66], ["Zn", 2.88, 2.88, 0.03], ["Zn", -0.03, 2.88, -2.88], ["Zn", 2.88, -0.04, -2.88], ["Zn", -2.93, -0.03, -2.88], ["Zn", 2.88, -0.03, 2.93], ["Zn", -0.03, -2.94, -2.87], ["Zn", -2.94, 2.88, 0.03], ["Zn", 2.88, -2.94, 0.03], ["Zn", -0.03, 2.88, 2.94], ["Zn", -2.92, -2.92, 0.03], ["Zn", -2.92, -0.03, 2.92], ["Zn", -0.02, -2.92, 2.92]]}}}, "notes": {"on all the methods": ["Charges from +2 to −2 were calculated, in a supercell of 64 atoms whose images lie 11.4 Å apart. There, at one mean-value k-point, away from Γ, VASP relaxed 33 defect structures with PBEsol, and then, with r²SCAN, the best at each charge that the defect held. A relaxation stops, often at its first step in the second functional, once it is predicted to gain under 4 meV more in the first or 8 meV in the second (16 after its first step), and that gain is counted. One that runs out of steps may have up to 50 meV left. The size correction (after Kumagai and Oba) uses a static permittivity of 9.2. Of the structures in PBEsol, 16 began from random distortions, at charges of +2 and 0, and twelve of these came to no usable end. Where PBEsol left other forms near the best there, the lowest few were relaxed in r²SCAN too. Last, one in PBEsol began from the best structure of a nearby charge. That stage found no clearly lower state that is counted.", "An electron that might trap itself beside it wasn't sought.", "Only the nearest neighbours are listed, so longer bonds may be left out.", "Every value leaves out spin–orbit coupling, which in r²SCAN narrows the host's gap by 0.12 eV (6%).", "The host was relaxed with its symmetry kept. On a coarser k-mesh that both codes took, VASP's gap with the supercell's PAW files differs from our DFT code's in HSE06 by −0.019 eV (−0.7%), and in DD-RSH-CAM by −0.023 eV (−0.7%).", "DD-RSH-CAM's share of exact exchange comes from the electronic permittivity in r²SCAN, and wasn't made self-consistent. Fitted to the screening in the random-phase approximation on r²SCAN's bands, its inverse range is 1.22 Å⁻¹.", "The search can still miss a lower structure. In 91 settled defects of a random sample, twelve further random starting structures at each charge that they held lowered the least energy at some Fermi level by over 0.1 eV in 11, in r²SCAN's first supercell. The median of those falls was 0.4 eV (17% of the gap), and the largest 1.9 eV. Counting unstable charges too, 27 of 424 states fell by over 0.1 eV. This record's values include no such further random structures.", "To scale any error here, 0.1 eV is 4% of this crystal's gap in HSE06. The tests and other runs of ours that the methods' notes cite mostly used earlier builds of the programs."], "on r²SCAN": ["Aligned by the mean electrostatic potential, HSE06's valence-band top lies 0.34 eV below r²SCAN's, and its conduction-band bottom 0.20 eV above r²SCAN's, whose gap is 1.95 eV with the supercell's settings. Unless it is said below, a deep level stays put while those edges move, so its depth changes by that edge's shift.", "With r²SCAN, VASP also relaxed the states that are stable or nearly so in a larger supercell, of 128 atoms whose images lie 16.1 Å apart, and corrected them likewise. That changed their energies by +0.06 eV at +2 and +0.01 eV at 0. The results include those changes, while the structures are the first cell's. Any other charge takes the change of the nearest one that was repeated. Counting from the valence-band top, the first cell alone gave no level in the gap.", "The defect is neutral at every Fermi level, with no level in the gap. No positive state was found to be stable in the gap (though the crossing (+2/0) lies only 0.09 eV inside the valence band).", "At a charge of 0, it has 4 Se at 2.86 Å, where Mg had 4 Se at 2.53 Å.", "At a charge of +2 it or the atoms near it can rearrange, but the best such structure that was found misses being stable by 0.18 eV where it comes nearest: it has 6 Se at 2.89 to 3.44 Å and 3 Zn at 3.19 to 3.23 Å, where Mg had 4 Se at 2.53 Å (of which 1 Se is now 3.54 Å away), and lies 1.8 Å off the site, and 2 Se atoms have moved 1.0 Å off their sites, and two Se have formed a bond of 2.43 Å.", "These energies put the crystal 8 meV per atom above its competing phases of other formulas, which is within the functional's error, so it is taken as level with them, which narrows the chemical potentials' range or fixes them.", "The supercell's shape and volume were held, and the strain around this Sr reaches its images, so the formation energies may be too high or too low.", "HSE06 often makes so wide a gap too narrow, by a few tenths of an eV or, in the widest, by over 2 eV, so levels may lie further from one edge or both than is given, and one just inside the true gap may be missed. The edges' error also passes into the formation energies of charged states, and of those with a shallow or localised carrier.", "The chemical potentials rest on energies at 0 K in r²SCAN, by our DFT code, of the elements, the host and any competing phases, each relaxed within its symmetry and searched for lower magnetic states in small cells. Those phases were picked from lists of known and predicted crystals by earlier calculations and learned potentials' estimates, so one may have been missed. Unmeasured cells that seem to be only the host with a little of the guest weren't counted.", "The formation energy depends only on the difference between the two chemical potentials, and other pairs may give the same."], "on HSE06": ["Our DFT code then relaxed the perfect cell and two of the defect's structures in HSE06, on the same lattice. The perfect cell's atoms hardly moved. The valence-band top and the gap of 2.50 eV are HSE06's by our DFT code for the crystal's own cell, whose atoms were relaxed likewise, but on a k-mesh and with its symmetry kept. That hardly changed the gap.", "At each structure's end our DFT code searched for a lower electronic state, with the net spin free. The atoms were held in that search, so it can miss a state that is lower only once they have moved. For the states that count it found none more than 0.03 eV lower.", "With r²SCAN, VASP also relaxed the states that are stable or nearly so in a larger supercell, of 128 atoms whose images lie 16.1 Å apart, and corrected them likewise. That changed their energies by +0.06 eV at +2 and +0.01 eV at 0. HSE06 wasn't run in that cell, and its energies at those charges are given the same changes. Any other charge takes the change of the nearest one that was repeated.", "The defect is neutral at every Fermi level, with no level found in the gap. No positive state was found to be stable in the gap (though the crossing (+2/0) lies only 0.05 eV inside the valence band). No negative state was found to be stable in the gap.", "Counting from the valence-band top, the study from r²SCAN's energies, in the same gap, has no level in the gap.", "At a charge of 0, it has 4 Se at 2.84 Å, where Mg had 4 Se at 2.53 Å.", "At a charge of +2 it can rearrange, but the best such structure that was found misses being stable by 0.10 eV where it comes nearest: it has 6 Se at 2.87 to 3.42 Å and 3 Zn at 3.19 to 3.23 Å, where Mg had 4 Se at 2.53 Å (of which 1 Se is now 3.53 Å away), and lies 1.8 Å off the site, and 2 Se atoms have moved 1.0 Å off their sites, and two Se have formed a bond of 2.39 Å.", "The defect's own relaxation in HSE06 gained 0.03 eV at +2 and 0.02 eV at 0.", "HSE06 often makes so wide a gap too narrow, by a few tenths of an eV or, in the widest, by over 2 eV, so levels may lie further from one edge or both than is given, and one just inside the true gap may be missed."], "on DD-RSH-CAM": ["Our DFT code then relaxed the perfect cell and two of the defect's structures in DD-RSH-CAM, on the same lattice. The perfect cell's atoms moved by up to 0.01 Å, which gained 0.02 eV, and the defect's structures were given the same moves beforehand. The valence-band top and the gap of 3.20 eV are DD-RSH-CAM's by our DFT code for the crystal's own cell, whose atoms were relaxed likewise, but on a k-mesh and with its symmetry kept. That hardly changed the gap. DD-RSH-CAM's share of exact exchange falls from 100% at short range to 16% at long range, which is the inverse of the crystal's electronic permittivity, and is half way between at 0.4 Å.", "At each structure's end our DFT code searched for a lower electronic state, with the net spin free. The atoms were held in that search, so it can miss a state that is lower only once they have moved. For the states that count it found none more than 0.03 eV lower.", "With r²SCAN, VASP also relaxed the states that are stable or nearly so in a larger supercell, of 128 atoms whose images lie 16.1 Å apart, and corrected them likewise. That changed their energies by +0.06 eV at +2 and +0.01 eV at 0. DD-RSH-CAM wasn't run in that cell, and its energies at those charges are given the same changes. Any other charge takes the change of the nearest one that was repeated.", "As the Fermi level rises through the gap, the defect's charge goes from +2 to 0. (+2/0) lies 0.23 eV above the valence-band top and 2.97 eV below the conduction-band bottom. It takes more than one electron at once, and there the charge +1 lies at most 0.23 eV higher (which is what a free hole adds to the charge of 0), so the size of any negative U isn't known. No negative state was found to be stable in the gap.", "Counting from the valence-band top, the study from r²SCAN's energies, in HSE06's gap of 2.5 eV, has no level in the gap.", "At a charge of 0, it has 4 Se at 2.83 Å, where Mg had 4 Se at 2.52 Å. At a charge of +2, it has 6 Se at 2.86 to 3.39 Å and 3 Zn at 3.20 to 3.24 Å, where Mg had 4 Se at 2.52 Å (of which 1 Se is now 3.50 Å away), and lies 1.8 Å off the site, and 2 Se atoms have moved 1.0 Å off their sites, and two Se have formed a bond of 2.37 Å.", "The defect's own relaxation in DD-RSH-CAM gained 0.05 eV at +2 and 0.01 eV at 0.", "That near the valence-band top, and at so high a charge, (+2/0) may not lie in the gap at all, given the error of the correction for the cell's size.", "This Sr has no valence electron left to give once the defect's charge is 0, so at +2 the further holes are on the host's atoms."]}, "run_times": ["HSE06 single point, with a search for lower states, in our DFT code (64 atoms): 235 s on 8 vCPUs (AMD EPYC).", "HSE06 relaxation, with a search for lower states, in our DFT code, 3 runs (64 atoms): 91 to 685 s each on 8 vCPUs (AMD EPYC, Intel Xeon).", "HSE06 band edges of the host in our DFT code (16 atoms): 20 s on 16 vCPUs (AMD EPYC).", "HSE06 relaxation of the host's own cell in our DFT code (16 atoms): 105 s on 8 vCPUs (Intel Xeon).", "HSE06 band edges of the host in our DFT code (16 atoms): 64 s on 8 vCPUs (AMD EPYC).", "DD-RSH-CAM single point, with a search for lower states, in our DFT code (64 atoms): 280 s on 8 vCPUs (AMD EPYC).", "DD-RSH-CAM relaxation, with a search for lower states, in our DFT code, 3 runs (64 atoms): 210 to 969 s each on 8 vCPUs (AMD EPYC, Intel Xeon).", "DD-RSH-CAM band edges of the host in our DFT code (16 atoms): 48 s on 16 vCPUs (AMD EPYC).", "DD-RSH-CAM relaxation of the host's own cell in our DFT code (16 atoms): 224 s on 8 vCPUs (Intel Xeon).", "DD-RSH-CAM band edges of the host in our DFT code (16 atoms): 260 s on 8 vCPUs (Intel Xeon).", "HSE06 single point of a reference in our DFT code, 2 runs (1 to 2 atoms): 14 to 17 s each on 8 vCPUs (AMD EPYC, Intel Xeon).", "r²SCAN single point, with a search for lower states, in our DFT code, 2 runs (64 atoms): 57 to 69 s each on 8 vCPUs (AMD EPYC).", "r²SCAN single point of a reference in our DFT code, 2 runs (1 to 2 atoms): 3 s each on 8 vCPUs (AMD EPYC)."]}